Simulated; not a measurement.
{"formula": "Ni5Rh4", "space_group": "I4/mmm", "property": "relaxed structure and formation energy", "method": {"name": "r²SCAN", "program": "dft", "known_error": "On magnetic metals in our tests, it missed measured formation enthalpies by 0.08 eV per atom and volumes by 2% on average. Its competing phases and elements may have used any of our builds. Put on one zero, their energies agreed within 0.13 meV per atom in nine of ten, but about one magnetic run in fifty ended in another state."}, "notes": ["A learned potential took the relaxation's first steps, and DFT finished it. No distortion of lower symmetry was looked for, except any that an order of spins or orbitals brings, so the crystal may be unstable against one.", "The hull is built from a list of measured and predicted phases of these elements, in the same method. Most of those were relaxed by a learned potential and then loosely by DFT, which in a few left the potential's cell as it was.", "In our tests the cohesive energies of 22 transition metals missed by 0.4 eV per atom on average, and a compound carries its elements' errors in proportion.", "The states at the Fermi level are averaged over about 0.1 eV.", "A label such as Ni1 counts that element's sites, in the structure's order.", "The formation energy is relative to ferromagnetic fcc Ni and fcc Rh.", "The calculation leaves out spin–orbit coupling, which is strong on Rh, and can change or remove the moments, and with them the order and any gap.", "r²SCAN can give a metal moments that are too large, or that the real one lacks, and can choose the wrong order."], "structure": {"cell": {"a": 7.739, "c": 3.678}, "sites": [["Ni", "2a", 0, 0, 0], ["Ni", "8h", 0.3351, 0.3351, 0], ["Rh", "8i", 0.326, 0, 0]], "relaxed_in": "r²SCAN", "before_relaxation": {"source": "a calculated one from the Alexandria database", "space_group": "I4/mmm", "cell": {"a": 7.794, "c": 3.72}, "sites": [["Ni", "2a", 0, 0, 0], ["Ni", "8h", 0.3355, 0.3355, 0], ["Rh", "8i", 0.3265, 0, 0]]}}, "values": {"formation_energy_eV_per_atom": 0.028, "energy_above_hull_meV_per_atom": 29, "cohesive_energy_eV_per_atom": 4.98, "band_gap_eV": 0.0, "states_at_fermi_level_per_eV_per_atom": 0.9, "unenhanced_sommerfeld_coefficient_mJ_per_K2_per_mol_of_atoms": 2.13, "density_g_per_cm3": 10.63, "volume_Å3_per_atom": 12.24, "magnetic_order": "ferromagnetic", "kind_of_order_is_decided_in_this_method": true, "net_moment_μB_per_formula_unit": 8.23, "dimensions_of_bonding": 3, "is_polar": false, "nearest_neighbours_Å": {"Ni–Rh": 2.52, "Ni–Ni": 2.55}, "neighbours": {"Ni1": "4 Rh at 2.52 Å and 8 Ni at 2.58 Å [cuboctahedron]", "Ni2": "6 Ni (2 at 2.55, 2 at 2.58 and 2 at 2.62 Å) and 6 Rh (4 at 2.56 and 2 at 2.59 Å) [cuboctahedron]", "Rh": "7 Ni (1 at 2.52, 4 at 2.56 and 2 at 2.59 Å) and 5 Rh (4 at 2.65 and 1 at 2.69 Å) [cuboctahedron]"}, "lowest_mixture_of_other_formulas": [{"formula": "Ni4Rh", "space_group": "I4/m", "share_of_atoms": 0.694, "formation_energy_eV_per_atom": -0.002, "structure_is_from": "Alexandria"}, {"formula": "Rh", "share_of_atoms": 0.306}], "energy_above_that_mixture_meV_per_atom": 29}, "notes_on_the_results": {"notes": ["Another structure of this formula, one from Alexandria in space group I4/mmm too, lies 4 meV per atom below the crystal, which counts as a tie, and has nearly the same volume."]}, "run_times": {"relaxation_and_ground_state": ["The learned potential PET-OMat, first guess at the structure, which DFT may not use (9 atoms): 9 s on 4 vCPUs (Intel Xeon).", "r²SCAN single point, 11 runs: from 6 s (9 atoms, 320 k-points, light settings) to 31 s (18 atoms, 160 k-points, spin-polarised, light settings) on 4 vCPUs, summing to 3.2 min.", "r²SCAN single point, 4 runs (spin-polarised): from 7 s (9 atoms, 1,029 k-points) to 30 s (18 atoms, 400 k-points) on 16 vCPUs, summing to 66 s.", "r²SCAN relaxation, 4 runs (spin-polarised): from 6 s (9 atoms, 360 k-points, 5 steps) to 37 s (18 atoms, 160 k-points, 5 steps) on 16 vCPUs, summing to 62 s.", "r²SCAN single point (9 atoms, 320 k-points, spin-polarised, light settings): 88 s on 4 vCPUs (Intel Xeon).", "r²SCAN single point with band energies (9 atoms, 1,029 k-points, bands at 229 k-points, spin-polarised): 22 s on 16 vCPUs (Intel Xeon).", "Together these used 59 vCPU-minutes."]}}